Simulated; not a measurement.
{"material": "In on ZnTe(001)", "family": "semiconductors under one contact", "design": {"semiconductor": "ZnTe", "face": "(001)", "contact": "In"}, "name": "In on ZnTe(001)", "semiconductor": "ZnTe", "semiconductor_face": "(001)", "contact": "In", "contact_structure": "body-centred tetragonal", "contact_space_group": "I4/mmm", "spin": "none, so any magnetic order is left out", "terminating_element": null, "segregated_element": null, "method": "Periodic cells of alternating semiconductor and contact, each with two interfaces and its own orientation of the contact, which takes the strain. The learned potential PET-MAD chose each cell's endings and arrangement. Our DFT code then relaxed all but the semiconductor's middle in r²SCAN (PAW, 480 eV). A barrier joins r²SCAN's Fermi level to the bulk's HSE06 band edges through the electrostatic potential in that middle, with spin–orbit coupling in the valence edge. It and the interface energy are means of the cell's two interfaces. The interface energy is against the bulk semiconductor and the strained contact, whose strain energy is the learned potential's, at the chemical potentials given, which are in the middle of any range that is left free, and against the pure element for any added atoms. That with no reservoir has each cell at the potentials that favour it least, of those that the two crystals allow. A relaxation has settled once its forces are under 0.12 eV/Å and the next step promises under 0.03 eV, or once they are under 0.35 eV/Å and two steps have gained under 0.03 eV.", "check_against_measurements": {"summary": "The calculated electron barriers were compared with 84 published values, for cleanly laid metals and a few silicides on 16 semiconductors, and their difference between two semiconductors under one contact was 0.42 eV off (root mean square), or 0.38 eV without two partly finished cases. Diamond, SiC, GaN and ZnO were then set aside, as their barriers had been 0.6 to 1.2 eV off in separate checks of changing the contact, and on the other eleven it was 0.30 eV off, against 0.58 eV for predicting none, with barriers that were 0.16 eV too low on average, and nearly 0.4 eV on ZnS, ZnTe and CdTe. The difference between two contacts on one III–V crystal was worse than predicting none, and so was that between two nitrides or other such compounds on Si or Ge. On Ge, counting a later comparison, six of the seven contacts that were calculated under 0.35 eV measure 0.49 to 0.60. The ordered alloys, InAs, GaSb, AlSb, AlP, BP, BAs, BeTe, CdSe, the polar faces of CdS, compound contacts on any of these but Si and Ge, hole barriers, interface energies and the effect of changing the face are unchecked.", "properties": {"electron barrier": {"bar": "missed, with an error in a change of 0.42 eV, against a bar of 0.40 and 1.50 for predicting no change, once two partly finished cases are counted", "least_change_taken_as_resolved": "0.45 eV"}}, "failed": {"a barrier's change between two contacts on one III–V crystal": "an error in a change of 0.22 eV, against a bar of 0.40 and 0.17 for predicting no change", "a barrier's change between two nitrides or other such compounds on Si or Ge": "an error in a change of 0.36 eV, against a bar of 0.40 and 0.26 for predicting no change"}}, "notes": ["every interface is clean and at 0 K; the search lets the outer 3 to 4 Å of each crystal mix, which for a reactive metal can take up most or all of the contact, as that may be only 11 Å thick", "the search is short and can miss the lowest arrangement, and the barriers have no image lowering or band bending", "the k-mesh is shifted to leave out the zone's centre, so states at a band's very edge aren't sampled; a negative barrier means that the Fermi level lies in the band, and its size is rough", "VASP supplied the band edges' small steps from the k-mesh to the true extrema, and the spin–orbit shift"], "caution": "Some of these results are doubtful; see the notes after them.", "electron_barrier_eV": 1.04, "hole_barrier_eV": 0.92, "hse06_band_gap_eV": 1.96, "interface_energy_J_per_m2": 0.13, "interface_energy_with_no_reservoir_J_per_m2": 0.47, "values_are": "means over the cells", "cells_without_a_result": 0, "barrier_standard_error_eV": 0.07, "barrier_standard_error_is": "from the 0.14 eV by which such a contact's cells usually scatter", "chemical_potentials_against_the_elements_eV": {"Zn": -0.57, "Te": -0.57, "In": 0.0}, "cells": [{"contact_face": "(100)", "contact_strains_percent": [-0.6, -3.4], "area_angstrom2": 93.5, "formula": "In46Te42Zn35", "electron_barrier_eV": 1.05, "hole_barrier_eV": 0.91, "interface_energy_J_per_m2": 0.08, "k_mesh": [4, 4, 1], "largest_force_eV_per_angstrom": 0.073, "relaxation_settled": true, "thickest_mixed_layer_angstrom": 1.5, "contact_atoms": 46, "contact_atoms_over_3.6_angstrom_from_the_semiconductors": 31, "structure_from_the_learned_potential": {"lattice_angstrom": [[4.324, 8.647, 0.0], [-8.647, 4.324, 0.0], [2.573, 1.156, 38.229]], "species": ["In", "In", "In", "In", "In", "Te", "In", "In", "In", "In", "In", "Te", "Te", "Te", "Te", "Te", "Zn", "Zn", "Zn", "Zn", "Zn", "Te", "Te", "Te", "Te", "Te", "Zn", "Zn", "Zn", "Zn", "Zn", "Te", "Te", "Te", "Te", "Te", "Zn", "Zn", "Zn", "Zn", "Zn", "Te", "Te", "Te", "Te", "Te", "Zn", "Zn", "Zn", "Zn", "Zn", "Te", "Te", "Te", "Te", "Te", "Zn", "Zn", "Zn", "Zn", "Zn", "Te", "Te", "Te", "Te", "Te", "Zn", "Zn", "Zn", "Zn", "Zn", "Te", "Te", "Te", "Te", "Te", "Zn", "Zn", "Zn", "Zn", "Zn", "Te", "Te", "Te", "Te", "Te", "In", "In", "In", "In", "In", "In", "Te", "In", "In", "In", "In", "In", "In", "In", "In", "In", "In", "In", "In", "In", "In", "In", "In", "In", "In", "In", "In", "In", "In", "In", "In", "In", "In", "In", "In", "In", "In"], "cartesian_positions_angstrom": [[2.914, 8.581, -14.374], [-3.29, 8.92, -14.461], [0.034, 2.658, -13.694], [-4.906, 2.877, -13.367], [0.439, 5.695, -13.566], [-4.166, 6.109, -13.124], [-2.385, 2.269, -12.065], [-2.98, 10.767, -11.964], [-6.691, 6.447, -11.683], [2.758, 6.517, -11.982], [-1.661, 6.439, -11.713], [2.144, 8.708, -10.067], [-2.135, 4.256, -9.863], [-6.432, 8.713, -9.907], [-6.538, 4.23, -9.89], [-2.16, 8.694, -9.977], [4.25, 8.685, -8.419], [-4.328, 4.315, -8.394], [0.036, 4.33, -8.375], [0.022, 8.671, -8.46], [-4.288, 8.616, -8.385], [0.003, 10.799, -6.89], [-4.324, 6.469, -6.878], [-4.331, 10.818, -6.905], [0.004, 2.167, -6.871], [0.004, 6.518, -6.905], [2.162, 6.486, -5.35], [-2.162, 2.162, -5.35], [-2.162, 6.486, -5.35], [-2.162, 10.809, -5.35], [-6.486, 6.486, -5.35], [2.162, 8.647, -3.822], [-2.162, 4.324, -3.822], [-2.162, 8.647, -3.822], [-6.486, 4.324, -3.822], [-6.486, 8.647, -3.822], [-4.324, 8.647, -2.293], [0.0, 0.0, -2.293], [0.0, 4.324, -2.293], [0.0, 8.647, -2.293], [-4.324, 4.324, -2.293], [-4.324, 10.809, -0.764], [0.0, 2.162, -0.764], [0.0, 6.486, -0.764], [0.0, 10.809, -0.764], [-4.324, 6.486, -0.764], [-2.162, 6.486, 0.764], [-2.162, 10.809, 0.764], [-6.486, 6.486, 0.764], [2.162, 6.486, 0.764], [-2.162, 2.162, 0.764], [-2.162, 8.647, 2.293], [-6.486, 4.324, 2.293], [-6.486, 8.647, 2.293], [2.162, 8.647, 2.293], [-2.162, 4.324, 2.293], [0.0, 4.324, 3.822], [0.0, 8.647, 3.822], [-4.324, 4.324, 3.822], [-4.324, 8.647, 3.822], [-8.647, 4.324, 3.822], [0.0, 6.486, 5.35], [0.0, 10.809, 5.35], [-4.324, 6.486, 5.35], [-4.324, 10.809, 5.35], [0.0, 2.162, 5.35], [-6.488, 6.495, 6.864], [2.166, 6.494, 6.86], [-2.162, 2.166, 6.874], [-2.164, 6.468, 6.862], [-2.161, 10.796, 6.864], [-2.153, 8.626, 8.388], [-6.492, 4.32, 8.398], [2.156, 4.339, 8.387], [2.196, 8.647, 8.423], [-2.216, 4.321, 8.429], [0.021, 8.628, 9.893], [-4.323, 8.599, 9.902], [-4.379, 4.346, 9.977], [-0.024, 4.349, 9.884], [-8.616, 4.298, 9.958], [-0.124, 10.76, 11.451], [-4.272, 10.733, 11.451], [-0.069, 6.496, 11.452], [-4.412, 6.515, 11.513], [0.113, 2.21, 11.41], [-2.234, 6.968, 13.464], [-2.158, 2.456, 13.138], [-2.199, 9.963, 13.463], [2.128, 5.96, 13.278], [-6.542, 7.342, 13.539], [-2.244, 4.554, 15.1], [2.782, 8.564, 14.522], [-0.056, 8.774, 15.499], [0.013, 2.492, 15.867], [-5.177, 5.8, 15.642], [0.446, 5.754, 16.065], [-3.561, 8.505, 16.199], [-2.096, 11.737, 15.754], [-6.296, 8.098, 17.647], [-3.224, 5.67, 18.044], [-7.458, 5.036, 18.032], [-3.577, 2.653, 17.049], [-5.01, 11.156, 17.076], [-1.134, 7.826, 18.217], [-5.504, 6.0, 20.137], [-0.626, 4.053, 18.904], [-1.99, 10.776, 18.762], [2.44, 9.364, 18.554], [-4.339, 9.101, 19.787], [1.441, 6.434, 19.361], [-3.728, 3.302, 20.157], [-8.7, 5.809, 20.931], [0.225, 8.998, 20.907], [-5.295, 11.627, 21.62], [-2.386, 6.917, 21.014], [-6.908, 8.275, 21.64], [2.35, 9.746, 23.549], [-2.171, 11.935, 21.72], [0.36, 6.509, 22.745], [-3.598, 9.148, 22.882], [-1.508, 4.062, 22.021], [-4.429, 5.591, 23.109]]}, "structure_relaxed_in_r2scan": {"lattice_angstrom": [[4.324, 8.647, 0.0], [-8.647, 4.324, 0.0], [2.752, 1.132, 38.384]], "species": ["In", "In", "In", "In", "In", "Te", "In", "In", "In", "In", "In", "Te", "Te", "Te", "Te", "Te", "Zn", "Zn", "Zn", "Zn", "Zn", "Te", "Te", "Te", "Te", "Te", "Zn", "Zn", "Zn", "Zn", "Zn", "Te", "Te", "Te", "Te", "Te", "Zn", "Zn", "Zn", "Zn", "Zn", "Te", "Te", "Te", "Te", "Te", "Zn", "Zn", "Zn", "Zn", "Zn", "Te", "Te", "Te", "Te", "Te", "Zn", "Zn", "Zn", "Zn", "Zn", "Te", "Te", "Te", "Te", "Te", "Zn", "Zn", "Zn", "Zn", "Zn", "Te", "Te", "Te", "Te", "Te", "Zn", "Zn", "Zn", "Zn", "Zn", "Te", "Te", "Te", "Te", "Te", "In", "In", "In", "In", "In", "In", "Te", "In", "In", "In", "In", "In", "In", "In", "In", "In", "In", "In", "In", "In", "In", "In", "In", "In", "In", "In", "In", "In", "In", "In", "In", "In", "In", "In", "In", "In", "In"], "cartesian_positions_angstrom": [[2.92, 8.615, -14.412], [-3.402, 9.002, -14.591], [-0.038, 2.726, -13.655], [-4.902, 2.687, -13.45], [0.422, 5.707, -13.55], [-4.108, 6.227, -13.191], [-2.425, 2.234, -12.024], [-2.963, 10.819, -11.93], [-6.672, 6.448, -11.734], [2.759, 6.452, -11.993], [-1.648, 6.44, -11.69], [2.156, 8.661, -10.062], [-2.127, 4.25, -9.867], [-6.423, 8.686, -9.9], [-6.521, 4.25, -9.892], [-2.151, 8.704, -9.967], [4.26, 8.68, -8.426], [-4.318, 4.314, -8.392], [0.048, 4.321, -8.372], [0.035, 8.667, -8.462], [-4.278, 8.61, -8.383], [0.006, 10.794, -6.88], [-4.321, 6.467, -6.865], [-4.327, 10.816, -6.892], [0.003, 2.158, -6.862], [0.003, 6.513, -6.894], [2.162, 6.486, -5.35], [-2.162, 2.162, -5.35], [-2.162, 6.486, -5.35], [-2.162, 10.809, -5.35], [-6.486, 6.486, -5.35], [2.162, 8.647, -3.822], [-2.162, 4.324, -3.822], [-2.162, 8.647, -3.822], [-6.486, 4.324, -3.822], [-6.486, 8.647, -3.822], [-4.324, 8.647, -2.293], [0.0, 0.0, -2.293], [0.0, 4.324, -2.293], [0.0, 8.647, -2.293], [-4.324, 4.324, -2.293], [-4.324, 10.809, -0.764], [0.0, 2.162, -0.764], [0.0, 6.486, -0.764], [0.0, 10.809, -0.764], [-4.324, 6.486, -0.764], [-2.162, 6.486, 0.764], [-2.162, 10.809, 0.764], [-6.486, 6.486, 0.764], [2.162, 6.486, 0.764], [-2.162, 2.162, 0.764], [-2.162, 8.647, 2.293], [-6.486, 4.324, 2.293], [-6.486, 8.647, 2.293], [2.162, 8.647, 2.293], [-2.162, 4.324, 2.293], [0.0, 4.324, 3.822], [0.0, 8.647, 3.822], [-4.324, 4.324, 3.822], [-4.324, 8.647, 3.822], [-8.647, 4.324, 3.822], [0.0, 6.486, 5.35], [0.0, 10.809, 5.35], [-4.324, 6.486, 5.35], [-4.324, 10.809, 5.35], [0.0, 2.162, 5.35], [-6.49, 6.495, 6.865], [2.165, 6.488, 6.864], [-2.165, 2.168, 6.876], [-2.164, 6.477, 6.867], [-2.162, 10.796, 6.872], [-2.16, 8.63, 8.38], [-6.503, 4.327, 8.378], [2.149, 4.332, 8.372], [2.177, 8.647, 8.396], [-2.213, 4.326, 8.404], [0.022, 8.622, 9.892], [-4.329, 8.597, 9.892], [-4.382, 4.37, 9.944], [-0.03, 4.349, 9.873], [-8.638, 4.311, 9.93], [-0.12, 10.788, 11.397], [-4.334, 10.751, 11.402], [-0.088, 6.485, 11.433], [-4.43, 6.512, 11.498], [0.071, 2.205, 11.398], [-2.254, 7.027, 13.445], [-2.195, 2.53, 13.135], [-2.237, 9.998, 13.344], [2.097, 5.915, 13.282], [-6.594, 7.279, 13.528], [-2.326, 4.597, 15.16], [2.639, 8.574, 14.461], [-0.106, 8.76, 15.587], [-0.117, 2.461, 15.992], [-5.311, 5.711, 15.68], [0.34, 5.749, 16.191], [-3.631, 8.496, 16.106], [-2.106, 11.577, 15.769], [-6.299, 8.082, 17.697], [-3.181, 5.859, 18.05], [-7.457, 4.952, 18.104], [-3.623, 2.697, 17.164], [-5.046, 11.178, 17.019], [-0.96, 7.858, 18.435], [-5.458, 6.026, 20.145], [-0.618, 4.073, 19.013], [-1.944, 10.754, 18.836], [2.422, 9.359, 18.539], [-4.331, 9.145, 19.856], [1.557, 6.405, 19.425], [-3.688, 3.38, 20.179], [-8.713, 5.789, 20.902], [0.543, 9.015, 21.057], [-5.272, 11.624, 21.81], [-2.322, 6.905, 21.083], [-6.819, 8.175, 21.802], [2.501, 9.685, 23.65], [-2.126, 12.0, 21.732], [0.412, 6.401, 22.832], [-3.604, 9.157, 22.903], [-1.427, 4.073, 22.068], [-4.261, 5.597, 23.188]]}}, {"contact_face": "(211)", "contact_strains_percent": [4.3, -5.1], "area_angstrom2": 56.1, "formula": "In29Te29Zn24", "electron_barrier_eV": 1.05, "hole_barrier_eV": 0.91, "interface_energy_J_per_m2": 0.14, "k_mesh": [6, 4, 1], "largest_force_eV_per_angstrom": 0.061, "relaxation_settled": true, "thickest_mixed_layer_angstrom": 4.0, "contact_atoms": 29, "contact_atoms_over_3.6_angstrom_from_the_semiconductors": 18, "structure_from_the_learned_potential": {"lattice_angstrom": [[4.324, 4.324, 0.0], [-8.647, 4.324, 0.0], [1.31, 0.391, 42.664]], "species": ["In", "In", "In", "Te", "In", "In", "In", "Te", "In", "In", "In", "Te", "Te", "Te", "Zn", "Zn", "Zn", "Te", "Te", "Te", "Zn", "Zn", "Zn", "Te", "Te", "Te", "Zn", "Zn", "Zn", "Te", "Te", "Te", "Zn", "Zn", "Zn", "Te", "Te", "Te", "Zn", "Zn", "Zn", "Te", "Te", "Te", "Zn", "Zn", "Zn", "Te", "Te", "Te", "Zn", "Zn", "Zn", "Te", "Te", "Te", "Zn", "Zn", "Zn", "Te", "Te", "Te", "In", "In", "In", "In", "In", "In", "In", "In", "In", "In", "In", "In", "In", "In", "In", "In", "In", "In", "In", "In"], "cartesian_positions_angstrom": [[-1.35, 3.536, -19.667], [-4.606, 4.704, -19.57], [1.145, 1.697, -19.013], [2.542, 4.283, -18.198], [-2.619, 6.714, -18.064], [-3.746, 2.253, -17.741], [-1.599, 4.251, -16.725], [-6.894, 4.739, -16.203], [-4.128, 4.341, -15.059], [0.678, 4.215, -14.951], [3.593, 4.345, -14.702], [-4.307, 2.15, -13.081], [-4.318, 6.44, -12.985], [-0.004, 2.199, -12.904], [-2.123, 6.496, -11.492], [-2.216, 2.23, -11.449], [-6.466, 6.43, -11.424], [2.16, 4.334, -9.977], [-6.476, 4.29, -9.919], [-2.163, 4.365, -9.929], [4.308, 4.324, -8.409], [0.015, 4.324, -8.408], [-4.316, 4.332, -8.38], [-4.329, 6.495, -6.879], [0.0, 2.162, -6.892], [0.005, 6.484, -6.884], [-2.162, 2.162, -5.35], [-2.162, 6.486, -5.35], [2.162, 2.162, -5.35], [-2.162, 4.324, -3.822], [-6.486, 4.324, -3.822], [2.162, 4.324, -3.822], [0.0, 0.0, -2.293], [0.0, 4.324, -2.293], [-4.324, 4.324, -2.293], [0.0, 2.162, -0.764], [0.0, 6.486, -0.764], [-4.324, 6.486, -0.764], [-2.162, 6.486, 0.764], [2.162, 2.162, 0.764], [-2.162, 2.162, 0.764], [-6.486, 4.324, 2.293], [2.162, 4.324, 2.293], [-2.162, 4.324, 2.293], [0.0, 4.324, 3.822], [-4.324, 4.324, 3.822], [0.0, 0.0, 3.822], [0.0, 6.486, 5.35], [-4.324, 6.486, 5.35], [0.0, 2.162, 5.35], [2.166, 2.182, 6.867], [-2.166, 2.143, 6.866], [-2.162, 6.479, 6.864], [-6.453, 4.329, 8.384], [-2.19, 4.308, 8.398], [2.151, 4.326, 8.436], [0.051, 0.032, 9.89], [-0.058, 4.302, 9.927], [-4.326, 4.298, 9.959], [-4.296, 6.528, 11.401], [-0.056, 6.434, 11.481], [0.014, 2.151, 11.481], [-2.178, 1.468, 13.325], [2.22, 2.822, 13.34], [-2.239, 6.484, 13.501], [-2.715, 3.86, 14.841], [-5.728, 4.762, 14.818], [-3.826, 7.545, 16.192], [2.083, 4.513, 16.302], [-0.625, 6.0, 16.225], [-0.958, 2.962, 17.417], [-6.806, 5.891, 17.495], [-3.789, 4.712, 17.555], [-1.923, 7.207, 18.865], [3.847, 4.26, 19.233], [0.912, 5.656, 18.992], [-1.952, 4.195, 20.221], [-4.86, 5.61, 20.402], [1.024, 2.724, 20.347], [-1.628, 1.302, 21.82], [-4.537, 2.449, 21.657], [-7.355, 3.872, 21.937]]}, "structure_relaxed_in_r2scan": {"lattice_angstrom": [[4.324, 4.324, 0.0], [-8.647, 4.324, 0.0], [1.123, 0.531, 42.753]], "species": ["In", "In", "In", "Te", "In", "In", "In", "Te", "In", "In", "In", "Te", "Te", "Te", "Zn", "Zn", "Zn", "Te", "Te", "Te", "Zn", "Zn", "Zn", "Te", "Te", "Te", "Zn", "Zn", "Zn", "Te", "Te", "Te", "Zn", "Zn", "Zn", "Te", "Te", "Te", "Zn", "Zn", "Zn", "Te", "Te", "Te", "Zn", "Zn", "Zn", "Te", "Te", "Te", "Zn", "Zn", "Zn", "Te", "Te", "Te", "Zn", "Zn", "Zn", "Te", "Te", "Te", "In", "In", "In", "In", "In", "In", "In", "In", "In", "In", "In", "In", "In", "In", "In", "In", "In", "In", "In", "In"], "cartesian_positions_angstrom": [[-1.404, 3.609, -19.643], [-4.422, 4.26, -19.433], [0.782, 1.636, -19.098], [2.48, 4.156, -18.705], [-2.395, 6.565, -18.07], [-3.653, 1.955, -17.535], [-1.695, 4.011, -16.596], [-6.988, 4.762, -16.332], [-4.237, 4.435, -15.092], [0.683, 4.349, -14.94], [3.594, 4.419, -14.711], [-4.317, 2.23, -13.057], [-4.329, 6.503, -12.988], [0.02, 2.27, -12.926], [-2.13, 6.51, -11.492], [-2.197, 2.27, -11.47], [-6.46, 6.464, -11.422], [2.165, 4.374, -9.968], [-6.477, 4.318, -9.916], [-2.166, 4.381, -9.912], [4.308, 4.347, -8.415], [0.021, 4.342, -8.417], [-4.322, 4.344, -8.384], [-4.329, 6.51, -6.876], [0.002, 2.18, -6.883], [0.004, 6.496, -6.875], [-2.162, 2.162, -5.35], [-2.162, 6.486, -5.35], [2.162, 2.162, -5.35], [-2.162, 4.324, -3.822], [-6.486, 4.324, -3.822], [2.162, 4.324, -3.822], [0.0, 0.0, -2.293], [0.0, 4.324, -2.293], [-4.324, 4.324, -2.293], [0.0, 2.162, -0.764], [0.0, 6.486, -0.764], [-4.324, 6.486, -0.764], [-2.162, 6.486, 0.764], [2.162, 2.162, 0.764], [-2.162, 2.162, 0.764], [-6.486, 4.324, 2.293], [2.162, 4.324, 2.293], [-2.162, 4.324, 2.293], [0.0, 4.324, 3.822], [-4.324, 4.324, 3.822], [0.0, 0.0, 3.822], [0.0, 6.486, 5.35], [-4.324, 6.486, 5.35], [0.0, 2.162, 5.35], [2.168, 2.176, 6.876], [-2.165, 2.135, 6.877], [-2.162, 6.465, 6.873], [-6.442, 4.317, 8.372], [-2.169, 4.297, 8.399], [2.155, 4.317, 8.429], [0.061, 0.025, 9.876], [-0.042, 4.278, 9.952], [-4.312, 4.28, 9.952], [-4.293, 6.514, 11.377], [-0.003, 6.427, 11.489], [0.038, 2.113, 11.499], [-2.147, 1.5, 13.38], [2.26, 2.734, 13.382], [-2.215, 6.517, 13.466], [-2.452, 3.934, 14.95], [-5.47, 4.723, 14.913], [-3.739, 7.763, 16.009], [2.033, 4.346, 16.173], [-0.524, 6.149, 16.264], [-1.187, 2.953, 17.603], [-6.924, 5.926, 17.506], [-3.705, 5.191, 17.569], [-1.62, 7.554, 18.911], [3.81, 3.73, 19.201], [0.991, 5.548, 18.986], [-2.157, 4.541, 20.242], [-5.343, 5.526, 21.04], [0.725, 2.841, 20.178], [-1.58, 1.478, 21.482], [-4.494, 2.449, 21.648], [-7.446, 3.303, 22.118]]}}, {"contact_face": "(001)", "contact_strains_percent": [-0.6, -0.6], "area_angstrom2": 93.5, "formula": "In49Te40Zn35", "electron_barrier_eV": 1.08, "hole_barrier_eV": 0.88, "interface_energy_J_per_m2": 0.13, "k_mesh": [4, 4, 1], "largest_force_eV_per_angstrom": 0.052, "relaxation_settled": true, "thickest_mixed_layer_angstrom": 0.0, "contact_atoms": 49, "contact_atoms_over_3.6_angstrom_from_the_semiconductors": 39, "structure_from_the_learned_potential": {"lattice_angstrom": [[4.324, 8.647, 0.0], [-8.647, 4.324, 0.0], [6.371, 3.531, 38.375]], "species": ["In", "In", "In", "In", "In", "In", "In", "In", "In", "In", "In", "In", "In", "In", "Te", "Te", "Te", "Te", "Te", "Zn", "Zn", "Zn", "Zn", "Zn", "Te", "Te", "Te", "Te", "Te", "Zn", "Zn", "Zn", "Zn", "Zn", "Te", "Te", "Te", "Te", "Te", "Zn", "Zn", "Zn", "Zn", "Zn", "Te", "Te", "Te", "Te", "Te", "Zn", "Zn", "Zn", "Zn", "Zn", "Te", "Te", "Te", "Te", "Te", "Zn", "Zn", "Zn", "Zn", "Zn", "Te", "Te", "Te", "Te", "Te", "Zn", "Zn", "Zn", "Zn", "Zn", "Te", "Te", "Te", "Te", "Te", "Zn", "Zn", "Zn", "Zn", "Zn", "Te", "Te", "Te", "Te", "Te", "In", "In", "In", "In", "In", "In", "In", "In", "In", "In", "In", "In", "In", "In", "In", "In", "In", "In", "In", "In", "In", "In", "In", "In", "In", "In", "In", "In", "In", "In", "In", "In", "In", "In", "In"], "cartesian_positions_angstrom": [[-2.067, 0.773, -14.381], [1.257, 6.594, -14.753], [-1.054, 8.743, -14.305], [-7.658, 4.24, -14.211], [-2.926, 5.542, -14.148], [-0.141, 3.932, -14.252], [-5.28, 7.446, -13.941], [-4.664, 10.226, -13.285], [-3.994, 2.901, -13.271], [-2.145, 10.824, -11.943], [-7.189, 6.454, -11.962], [-1.346, 6.527, -11.895], [-1.463, 2.217, -11.75], [1.54, 6.464, -11.688], [-6.502, 4.346, -9.97], [-6.52, 8.566, -9.919], [-2.144, 8.644, -9.981], [-2.132, 4.398, -9.925], [2.174, 8.678, -9.907], [-4.331, 4.344, -8.44], [-8.624, 4.28, -8.394], [-4.318, 8.628, -8.441], [-0.008, 4.325, -8.359], [-0.013, 8.704, -8.401], [-0.004, 10.849, -6.888], [-4.322, 6.487, -6.899], [-4.319, 10.772, -6.891], [-0.003, 2.136, -6.878], [0.003, 6.52, -6.885], [2.162, 6.486, -5.35], [-2.162, 2.162, -5.35], [-2.162, 6.486, -5.35], [-2.162, 10.809, -5.35], [-6.486, 6.486, -5.35], [2.162, 8.647, -3.822], [-2.162, 4.324, -3.822], [-2.162, 8.647, -3.822], [-6.486, 4.324, -3.822], [-6.486, 8.647, -3.822], [-4.324, 8.647, -2.293], [0.0, 0.0, -2.293], [0.0, 4.324, -2.293], [0.0, 8.647, -2.293], [-4.324, 4.324, -2.293], [-4.324, 10.809, -0.764], [0.0, 2.162, -0.764], [0.0, 6.486, -0.764], [0.0, 10.809, -0.764], [-4.324, 6.486, -0.764], [-2.162, 6.486, 0.764], [-2.162, 10.809, 0.764], [-6.486, 6.486, 0.764], [2.162, 6.486, 0.764], [-2.162, 2.162, 0.764], [-2.162, 8.647, 2.293], [-6.486, 4.324, 2.293], [-6.486, 8.647, 2.293], [2.162, 8.647, 2.293], [-2.162, 4.324, 2.293], [0.0, 4.324, 3.822], [0.0, 8.647, 3.822], [-4.324, 4.324, 3.822], [-4.324, 8.647, 3.822], [-8.647, 4.324, 3.822], [0.0, 6.486, 5.35], [0.0, 10.809, 5.35], [-4.324, 6.486, 5.35], [-4.324, 10.809, 5.35], [0.0, 2.162, 5.35], [-6.486, 6.488, 6.873], [2.162, 6.482, 6.87], [-2.164, 2.161, 6.865], [-2.162, 6.469, 6.856], [-2.16, 10.819, 6.863], [-2.128, 8.637, 8.367], [2.134, 4.324, 8.418], [2.171, 8.652, 8.412], [-2.185, 4.318, 8.412], [-6.49, 4.324, 8.425], [-4.288, 8.645, 9.851], [0.006, 8.61, 9.918], [-0.047, 4.327, 9.947], [-8.649, 4.371, 9.945], [-4.335, 4.297, 9.954], [0.002, 10.746, 11.461], [-4.354, 10.796, 11.38], [-4.301, 6.52, 11.41], [-0.013, 2.195, 11.529], [0.014, 6.467, 11.5], [2.222, 5.786, 13.374], [-6.428, 7.205, 13.318], [-2.188, 1.848, 13.482], [-2.242, 10.909, 13.335], [-2.168, 6.507, 13.443], [-5.993, 4.726, 14.791], [-2.981, 4.173, 15.06], [2.457, 8.075, 15.084], [-2.481, 8.77, 15.241], [-6.681, 7.463, 16.488], [0.008, 8.068, 16.643], [-4.735, 10.08, 16.662], [-8.218, 4.616, 16.857], [-0.446, 4.98, 16.542], [-2.231, 1.955, 17.104], [-3.727, 6.534, 16.886], [-5.409, 2.477, 16.79], [-1.052, 6.749, 19.195], [1.92, 5.738, 19.019], [-3.78, 8.352, 19.396], [-2.947, 4.256, 19.132], [0.025, 2.947, 19.115], [-5.838, 5.445, 19.01], [-0.07, 9.753, 19.427], [2.864, 8.649, 19.584], [-3.003, 11.364, 19.244], [-2.941, 6.284, 21.782], [0.175, 5.8, 21.941], [-6.209, 7.742, 21.154], [-4.531, 3.397, 21.695], [-1.325, 3.013, 21.969], [-7.792, 4.956, 21.619], [-2.303, 9.658, 21.838], [0.95, 8.789, 22.231], [-5.333, 10.838, 21.992]]}, "structure_relaxed_in_r2scan": {"lattice_angstrom": [[4.324, 8.647, 0.0], [-8.647, 4.324, 0.0], [6.562, 3.723, 38.649]], "species": ["In", "In", "In", "In", "In", "In", "In", "In", "In", "In", "In", "In", "In", "In", "Te", "Te", "Te", "Te", "Te", "Zn", "Zn", "Zn", "Zn", "Zn", "Te", "Te", "Te", "Te", "Te", "Zn", "Zn", "Zn", "Zn", "Zn", "Te", "Te", "Te", "Te", "Te", "Zn", "Zn", "Zn", "Zn", "Zn", "Te", "Te", "Te", "Te", "Te", "Zn", "Zn", "Zn", "Zn", "Zn", "Te", "Te", "Te", "Te", "Te", "Zn", "Zn", "Zn", "Zn", "Zn", "Te", "Te", "Te", "Te", "Te", "Zn", "Zn", "Zn", "Zn", "Zn", "Te", "Te", "Te", "Te", "Te", "Zn", "Zn", "Zn", "Zn", "Zn", "Te", "Te", "Te", "Te", "Te", "In", "In", "In", "In", "In", "In", "In", "In", "In", "In", "In", "In", "In", "In", "In", "In", "In", "In", "In", "In", "In", "In", "In", "In", "In", "In", "In", "In", "In", "In", "In", "In", "In", "In", "In"], "cartesian_positions_angstrom": [[-2.101, 0.815, -14.35], [1.17, 6.606, -14.849], [-1.022, 8.77, -14.354], [-7.723, 4.374, -14.274], [-2.883, 5.574, -14.231], [-0.17, 3.902, -14.231], [-5.341, 7.315, -13.914], [-4.573, 10.209, -13.58], [-4.024, 2.953, -13.321], [-2.157, 10.815, -11.966], [-7.28, 6.452, -11.873], [-1.234, 6.504, -11.925], [-1.538, 2.22, -11.675], [1.691, 6.506, -11.767], [-6.502, 4.335, -9.961], [-6.5, 8.596, -9.938], [-2.131, 8.627, -9.997], [-2.121, 4.434, -9.908], [2.182, 8.656, -9.861], [-4.33, 4.348, -8.433], [-8.606, 4.282, -8.371], [-4.294, 8.622, -8.451], [0.016, 4.338, -8.365], [-0.03, 8.689, -8.398], [-0.003, 10.843, -6.883], [-4.323, 6.49, -6.883], [-4.316, 10.766, -6.877], [0.003, 2.151, -6.869], [0.004, 6.515, -6.864], [2.162, 6.486, -5.35], [-2.162, 2.162, -5.35], [-2.162, 6.486, -5.35], [-2.162, 10.809, -5.35], [-6.486, 6.486, -5.35], [2.162, 8.647, -3.822], [-2.162, 4.324, -3.822], [-2.162, 8.647, -3.822], [-6.486, 4.324, -3.822], [-6.486, 8.647, -3.822], [-4.324, 8.647, -2.293], [0.0, 0.0, -2.293], [0.0, 4.324, -2.293], [0.0, 8.647, -2.293], [-4.324, 4.324, -2.293], [-4.324, 10.809, -0.764], [0.0, 2.162, -0.764], [0.0, 6.486, -0.764], [0.0, 10.809, -0.764], [-4.324, 6.486, -0.764], [-2.162, 6.486, 0.764], [-2.162, 10.809, 0.764], [-6.486, 6.486, 0.764], [2.162, 6.486, 0.764], [-2.162, 2.162, 0.764], [-2.162, 8.647, 2.293], [-6.486, 4.324, 2.293], [-6.486, 8.647, 2.293], [2.162, 8.647, 2.293], [-2.162, 4.324, 2.293], [0.0, 4.324, 3.822], [0.0, 8.647, 3.822], [-4.324, 4.324, 3.822], [-4.324, 8.647, 3.822], [-8.647, 4.324, 3.822], [0.0, 6.486, 5.35], [0.0, 10.809, 5.35], [-4.324, 6.486, 5.35], [-4.324, 10.809, 5.35], [0.0, 2.162, 5.35], [-6.485, 6.493, 6.874], [2.163, 6.476, 6.88], [-2.164, 2.159, 6.864], [-2.161, 6.467, 6.86], [-2.161, 10.824, 6.865], [-2.125, 8.641, 8.348], [2.137, 4.317, 8.409], [2.174, 8.655, 8.39], [-2.171, 4.313, 8.391], [-6.491, 4.33, 8.403], [-4.277, 8.649, 9.836], [0.01, 8.62, 9.9], [-0.046, 4.307, 9.95], [-8.647, 4.39, 9.933], [-4.329, 4.294, 9.92], [0.014, 10.758, 11.426], [-4.362, 10.812, 11.345], [-4.276, 6.51, 11.368], [-0.004, 2.185, 11.541], [0.03, 6.47, 11.458], [2.228, 5.784, 13.332], [-6.368, 7.206, 13.29], [-2.215, 1.838, 13.481], [-2.232, 10.96, 13.282], [-2.144, 6.481, 13.391], [-5.941, 4.743, 14.8], [-2.985, 4.177, 15.069], [2.416, 8.045, 15.091], [-2.557, 8.769, 15.116], [-6.68, 7.526, 16.507], [-0.092, 7.99, 16.598], [-4.748, 9.989, 16.729], [-8.191, 4.511, 16.732], [-0.554, 4.938, 16.672], [-2.261, 1.883, 17.163], [-3.552, 6.528, 17.018], [-5.442, 2.368, 16.727], [-0.993, 6.807, 19.34], [1.98, 5.869, 19.124], [-3.798, 8.28, 19.536], [-3.046, 4.221, 19.306], [-0.025, 2.965, 19.188], [-5.956, 5.441, 18.834], [-0.179, 9.804, 19.45], [2.918, 8.788, 19.784], [-3.125, 11.322, 19.164], [-2.899, 6.256, 21.861], [0.14, 5.769, 22.08], [-6.307, 7.777, 21.216], [-4.436, 3.367, 21.987], [-1.24, 2.839, 22.181], [-7.521, 4.791, 21.67], [-2.387, 9.865, 21.934], [0.908, 8.852, 22.258], [-5.44, 10.916, 22.202]]}}, {"contact_face": "(001)", "contact_strains_percent": [-5.7, -5.7], "area_angstrom2": 37.4, "formula": "In22Te17Zn14", "electron_barrier_eV": 0.97, "hole_barrier_eV": 0.99, "interface_energy_J_per_m2": 0.16, "rough_electron_barriers_at_the_semiconductors_upper_and_lower_faces_from_the_field_in_its_middle_eV": [0.8, 1.15], "k_mesh": [4, 4, 1], "largest_force_eV_per_angstrom": 0.089, "relaxation_settled": true, "thickest_mixed_layer_angstrom": 1.5, "contact_atoms": 22, "contact_atoms_over_3.6_angstrom_from_the_semiconductors": 17, "structure_from_the_learned_potential": {"lattice_angstrom": [[4.324, 4.324, 0.0], [-4.324, 4.324, 0.0], [-2.943, 0.794, 41.301]], "species": ["In", "In", "In", "In", "In", "In", "In", "Te", "Te", "Zn", "Zn", "Te", "Te", "Zn", "Zn", "Te", "Te", "Zn", "Zn", "Te", "Te", "Zn", "Zn", "Te", "Te", "Zn", "Zn", "Te", "Te", "Zn", "Zn", "Te", "Te", "Zn", "Zn", "Te", "Te", "In", "In", "Te", "In", "In", "In", "In", "In", "In", "In", "In", "In", "In", "In", "In", "In"], "cartesian_positions_angstrom": [[0.011, 4.3, -15.038], [0.024, 8.386, -15.313], [-1.923, 1.985, -14.926], [1.954, 2.0, -14.925], [0.01, 6.53, -12.873], [-1.484, 2.165, -11.846], [1.497, 2.168, -11.846], [-2.156, 4.328, -9.951], [2.161, 4.33, -9.95], [0.0, 4.376, -8.405], [0.003, 8.599, -8.412], [0.002, 2.162, -6.925], [0.001, 6.488, -6.858], [2.162, 6.486, -5.35], [2.162, 2.162, -5.35], [-2.162, 4.324, -3.822], [2.162, 4.324, -3.822], [4.324, 4.324, -2.293], [0.0, 4.324, -2.293], [0.0, 2.162, -0.764], [0.0, 6.486, -0.764], [2.162, 6.486, 0.764], [2.162, 2.162, 0.764], [-2.162, 4.324, 2.293], [2.162, 4.324, 2.293], [4.324, 4.324, 3.822], [0.0, 4.324, 3.822], [0.0, 2.162, 5.35], [0.0, 6.486, 5.35], [2.162, 6.493, 6.851], [2.162, 2.151, 6.851], [2.181, 4.321, 8.383], [-2.192, 4.322, 8.418], [0.015, 4.32, 9.849], [4.294, 4.317, 9.964], [0.016, 6.423, 11.444], [0.005, 2.215, 11.439], [-2.147, 6.21, 13.38], [-2.141, 2.441, 13.398], [2.666, 4.316, 14.853], [-3.08, 4.334, 15.362], [1.415, 6.833, 17.718], [1.464, 1.99, 17.635], [-0.393, 4.386, 18.263], [3.228, 4.438, 18.324], [-0.564, 2.253, 20.868], [-2.876, 4.314, 20.363], [1.396, 4.594, 20.943], [-0.91, 6.608, 20.847], [1.424, 6.951, 23.211], [3.663, 4.798, 23.686], [-0.845, 4.828, 23.676], [1.398, 2.706, 23.553]]}, "structure_relaxed_in_r2scan": {"lattice_angstrom": [[4.324, 4.324, 0.0], [-4.324, 4.324, 0.0], [-2.928, 1.061, 41.022]], "species": ["In", "In", "In", "In", "In", "In", "In", "Te", "Te", "Zn", "Zn", "Te", "Te", "Zn", "Zn", "Te", "Te", "Zn", "Zn", "Te", "Te", "Zn", "Zn", "Te", "Te", "Zn", "Zn", "Te", "Te", "Zn", "Zn", "Te", "Te", "Zn", "Zn", "Te", "Te", "In", "In", "Te", "In", "In", "In", "In", "In", "In", "In", "In", "In", "In", "In", "In", "In"], "cartesian_positions_angstrom": [[0.022, 4.341, -14.998], [0.009, 8.297, -15.267], [-1.863, 1.904, -15.017], [1.888, 1.908, -15.022], [0.0, 6.54, -12.835], [-1.497, 2.214, -11.855], [1.493, 2.2, -11.86], [-2.156, 4.365, -9.935], [2.162, 4.363, -9.942], [0.006, 4.391, -8.406], [-0.0, 8.616, -8.415], [0.001, 2.177, -6.902], [0.001, 6.505, -6.846], [2.162, 6.486, -5.35], [2.162, 2.162, -5.35], [-2.162, 4.324, -3.822], [2.162, 4.324, -3.822], [4.324, 4.324, -2.293], [0.0, 4.324, -2.293], [0.0, 2.162, -0.764], [0.0, 6.486, -0.764], [2.162, 6.486, 0.764], [2.162, 2.162, 0.764], [-2.162, 4.324, 2.293], [2.162, 4.324, 2.293], [4.324, 4.324, 3.822], [0.0, 4.324, 3.822], [0.0, 2.162, 5.35], [0.0, 6.486, 5.35], [2.161, 6.472, 6.864], [2.16, 2.133, 6.865], [2.164, 4.298, 8.382], [-2.204, 4.296, 8.4], [-0.012, 4.282, 9.852], [4.283, 4.276, 9.961], [-0.02, 6.382, 11.43], [-0.014, 2.164, 11.425], [-2.174, 6.22, 13.388], [-2.162, 2.334, 13.388], [2.701, 4.263, 14.898], [-3.044, 4.273, 15.288], [1.452, 6.863, 17.689], [1.566, 1.848, 17.658], [-0.265, 4.337, 18.529], [3.225, 4.408, 18.513], [-0.454, 2.208, 20.877], [-2.865, 4.197, 20.362], [1.468, 4.702, 21.041], [-0.953, 6.521, 20.859], [1.395, 7.136, 23.159], [3.624, 4.995, 23.631], [-0.822, 4.98, 23.617], [1.412, 2.85, 23.399]]}}], "notes_on_the_results": {"notes": ["in cells 1, 2, 3 and 4 the two interfaces together are rich in the semiconductor's anions, as the search could choose among a face's endings and add atoms; a real contact with fewer to draw on could have another barrier", "in 3 of its 4 cells the two crystals have mixed, so the interface isn't abrupt: the barrier there is that of the mixed layer found, and not of the contact's own crystal and face, and the interface energy includes the heat of that reaction, as far as this thin cell and short search let it go", "the search could add or remove atoms at the chemical potentials given, as if from a reservoir, and the interface energy includes what that gained; had the two crystals been their only source, with pure elements left over, the same cells would give 0.47 J/m², or less if those elements reacted in turn", "in cells 1 and 3 the thin contact has sheared, changed its structure or lost its order, as most atoms in its middle have left its crystal's sites, and the interface energy includes what that gained", "the learned potential has this contact's own cell up to 4% from r²SCAN's, so its choice of cells, and the strain energy that the interface energy rests on, are less sure", "the calculated gap is 0.2 to 0.4 eV narrower than the measured one"]}, "run_times": ["structure search with the learned potential PET-MAD, 5 runs (48 to 124 atoms): 314 to 874 s each on 16 vCPUs (AMD EPYC).", "r²SCAN relaxation in our DFT code, 4 runs (53 to 124 atoms): 48 to 278 s each on 16 vCPUs (AMD EPYC, Intel Xeon).", "r²SCAN single point in our DFT code (123 atoms): 675 s on 60 vCPUs (Intel Xeon).", "r²SCAN single point in our DFT code, 2 runs (53 to 82 atoms): 47 to 183 s each on 16 vCPUs (AMD EPYC).", "r²SCAN single point in our DFT code (124 atoms): 146 s on 60 vCPUs (Intel Xeon)."]}